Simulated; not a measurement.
{"formula": "LiSr2PtN2", "space_group": "Pmmm", "property": "Bader charges", "method": {"name": "r²SCAN, with Bader's analysis of the density", "program": "our DFT code", "known_error": "In our tests on over 100 crystals, our DFT code's and VASP's mean charges of an element differed by 0.01 e in the median, and by about 0.3 e at most, in perchlorates, where our DFT code's match a calculation with all the electrons."}, "notes": ["Sites are numbered by element in the order of the structure's list, and are given only where an element's atoms differ by 0.05 e or more.", "A Bader charge is not an oxidation state: in a salt it's usually smaller, and in an alloy it also counts how the atoms share the space.", "Our own script averages the atoms' charges, and gives any maximum of the density on a bond between two like atoms of a non-metal or metalloid to those atoms.", "Electrons between the atoms, as in an electride, count as an atom's unless the density has a maximum there.", "The values leave out spin–orbit coupling."], "values": {"mean_charges_e": {"Li": 0.85, "Sr": 1.43, "Pt": -0.27, "N": -1.72}, "charges_of_unlike_sites_e": {"N1": -1.28, "N2": -2.15}, "mean_basin_volumes_Å3": {"Li": 4.1, "Sr": 19.1, "Pt": 29.1, "N": 20.2}}, "structure": {"cell": {"a": 3.795, "b": 4.024, "c": 7.321}, "sites": [["Li", "1a", 0, 0, 0], ["Sr", "2t", 0.5, 0.5, 0.2454], ["Pt", "1c", 0, 0, 0.5], ["N", "1d", 0.5, 0, 0.5], ["N", "1e", 0, 0.5, 0]], "relaxed_in": "r²SCAN", "starting_structure": "a calculated one from the Open Quantum Materials Database"}, "ground_state": {"method": "r²SCAN", "program": "our DFT code", "energy_above_hull_meV_per_atom": 0, "magnetic_order": "none"}, "run_times": {"this_property": ["Our DFT code, r²SCAN single point with Bader charges (6 atoms, 792 k-points): 22 s on 4 vCPUs (Intel Xeon)."]}}